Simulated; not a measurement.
{"formula": "La3PdAu3", "space_group": "Imm2", "property": "plasma frequency and Fermi velocity", "method": {"name": "r²SCAN", "program": "The DFT code and BoltzTraP2 26.3.1", "known_error": "In our tests on 28 metals, its plasma frequencies missed the measured ones by 13% in the median and were mostly too high, most of all in the magnets Fe and FeSn, at 1.7 and 2.6 times the measured."}, "notes": ["BoltzTraP2 interpolated the bands from 507 irreducible k-points. The sums over the Fermi surface are at 300 K, without spin–orbit coupling. The plasma frequency is Drude's, unscreened. All electrons are taken to have one mean free path λ, which isn't calculated. Correlations that make electrons heavier are left out."], "structure": {"cell": {"a": 4.005, "b": 4.579, "c": 20.016}, "sites": [["La", "2a", 0, 0, 0], ["La", "2a", 0, 0, 0.3606], ["La", "2b", 0, 0.5, 0.175], ["Pd", "2b", 0, 0.5, 0.609], ["Au", "2a", 0, 0, 0.526], ["Au", "2a", 0, 0, 0.8336], ["Au", "2b", 0, 0.5, 0.7424]], "relaxed_in": "r²SCAN", "starting_structure": "a calculated one from the Alexandria database"}, "values": {"plasma_frequency_eV": 3.37, "rms_fermi_velocity_1e5_m_per_s": 3.91, "resistivity_times_mean_free_path_1e-16_ohm_m2": 18.2, "lowest_plasma_frequency_eV": 2.85, "highest_plasma_frequency_eV": 3.78, "resistivity_times_mean_free_path_along_best_axis_1e-16_ohm_m2": 14.5, "resistivity_times_mean_free_path_along_worst_axis_1e-16_ohm_m2": 22.1}, "ground_state": {"method": "r²SCAN", "program": "dft", "energy_above_hull_meV_per_atom": 12, "magnetic_order": "none"}, "notes_on_the_results": {"notes": ["The plasma frequency is 3.78 eV along b, 3.43 along a and 2.85 along c, with a root mean square of 3.37. On their own k-mesh, these sums have 0.75 states per eV and atom at the Fermi level.", "The resistivity times λ is 14.5 × 10⁻¹⁶ Ω m² along b, 19.7 along a and 22.1 along c, with a harmonic mean of 18.2."]}, "run_times": {"this_property": ["r²SCAN single point with band energies (7 atoms, 240 k-points, bands at 76 k-points): 36 s on 4 vCPUs (AMD EPYC).", "r²SCAN single point with band energies, 4 runs (7 atoms, 240 k-points): from 20 s (bands at 214 k-points) to 37 s (bands at 507 k-points) on 16 vCPUs (AMD EPYC), summing to 2.0 min.", "BoltzTraP2, band interpolation and Boltzmann transport, 3 runs (7 atoms, 5 bands): from 3 s (76 irreducible k-points) to 4 s (507 irreducible k-points) on 4 vCPUs (AMD EPYC), summing to 10 s.", "Together these used 35 vCPU-minutes."]}}